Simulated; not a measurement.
{"material": "amorphous Zr₆₂La₃₈ oxide", "nominal_atomic_percent": {"La": 13.52, "O": 64.41, "Zr": 22.06}, "how_its_cells_were_made": "The learned potential PET-MAD-S 1.6 cooled 6 melts of about 103 atoms (starting temperature 3800 to 4500 K) at 91 to 280 K/ps, with its pressure corrected to DFT's, to 45% of their starting temperature, and then to 300 K in a few ps. VASP, in r²SCAN+rVV10 without spin, then relaxed each glass's atoms and volume at 0 K. Springs kept the hot anions from pairing. So fast a quench leaves more disorder than a real glass has, and the composition may really crystallise or unmix.", "cell": "Number 4 of 6. One cell's values scatter about the glass's.", "atoms_in_the_cell": {"La": 14, "O": 65, "Zr": 22}, "structure": {"method": "A learned potential's quench, last relaxed in r²SCAN+rVV10 by our DFT code.", "cubic_cell_side_angstrom": 11.334, "positions_angstrom": {"La": [[9.9, 5.67, 3.99], [9.88, 0.09, 8.13], [6.35, 10.61, 5.36], [5.94, 0.67, 9.05], [5.4, 2.68, 4.96], [3.05, 0.41, 2.99], [3.31, 4.62, 8.07], [10.16, 6.34, 9.33], [1.57, 8.15, 1.96], [6.5, 5.81, 6.97], [3.09, 4.87, 3.57], [0.81, 2.79, 5.8], [2.81, 0.33, 7.43], [5.53, 9.52, 1.85]], "O": [[7.04, 11.28, 0.82], [10.65, 2.09, 0.57], [0.93, 4.48, 1.74], [3.14, 6.18, 9.97], [5.43, 0.36, 3.3], [7.33, 9.52, 7.11], [1.73, 1.44, 1.14], [5.42, 7.28, 8.48], [10.51, 7.15, 5.81], [0.72, 5.61, 7.85], [10.31, 9.64, 6.73], [5.53, 4.6, 3.53], [1.51, 10.15, 0.5], [8.07, 5.89, 2.38], [5.69, 7.04, 1.82], [6.21, 8.18, 11.0], [8.71, 5.36, 11.0], [1.95, 2.68, 7.86], [4.92, 9.75, 9.24], [2.35, 9.61, 8.84], [7.08, 3.75, 6.03], [2.04, 2.65, 3.65], [5.53, 4.15, 8.59], [4.39, 2.46, 1.87], [0.84, 5.01, 4.94], [10.59, 7.52, 2.65], [0.61, 0.87, 9.69], [3.68, 8.59, 0.36], [10.15, 10.5, 10.27], [5.13, 0.9, 6.78], [9.9, 3.57, 2.7], [2.39, 3.51, 10.43], [3.05, 6.07, 1.29], [4.32, 9.42, 6.44], [9.9, 10.69, 1.46], [9.75, 3.58, 5.47], [11.08, 4.33, 10.47], [3.33, 9.35, 3.11], [8.59, 9.57, 4.52], [3.07, 6.76, 6.96], [8.48, 1.23, 6.01], [10.93, 1.43, 3.88], [5.54, 2.36, 10.81], [7.87, 6.72, 5.1], [7.64, 10.46, 9.54], [1.72, 8.74, 6.01], [0.48, 6.93, 11.12], [7.81, 2.93, 0.47], [2.32, 0.05, 5.14], [6.14, 5.49, 11.04], [8.07, 8.72, 1.65], [4.19, 0.05, 0.72], [4.87, 6.54, 5.06], [7.77, 2.11, 8.85], [3.5, 0.82, 9.71], [0.43, 0.48, 6.79], [5.75, 8.69, 4.06], [0.26, 9.87, 3.5], [8.25, 7.31, 7.92], [8.22, 4.69, 8.45], [8.62, 8.06, 10.45], [2.25, 7.03, 4.08], [3.59, 3.8, 5.78], [10.47, 2.63, 7.98], [7.41, 2.13, 3.21]], "Zr": [[6.31, 1.67, 1.57], [0.53, 2.63, 2.35], [9.71, 9.25, 2.91], [3.76, 8.24, 4.81], [7.6, 6.84, 0.62], [9.53, 3.81, 0.72], [0.59, 2.79, 9.36], [6.36, 6.41, 3.61], [6.93, 3.91, 9.99], [8.85, 8.34, 6.21], [6.95, 8.58, 9.04], [8.57, 3.08, 7.25], [1.6, 5.36, 11.29], [3.2, 10.21, 10.61], [9.1, 2.11, 4.27], [8.5, 10.01, 0.02], [0.06, 0.15, 0.2], [0.59, 10.26, 5.44], [1.11, 6.63, 6.13], [4.52, 6.77, 11.3], [3.56, 2.05, 0.04], [3.72, 8.37, 8.02]]}}, "density": {"method": "The volume that VASP's r²SCAN+rVV10 gave after the learned potential's quench.", "known_error": "It was 4% from the measured density (root mean square) in 45 oxide glasses and dense films.", "g_per_cm3": 5.69}, "thermal_conductivity": {"method": "Calculated by the harmonic theory of Allen and Feldman, in r²SCAN+rVV10 without spin, by our plane-wave PAW DFT code. That relaxed the cell's atoms again at its volume, to 0.003 eV/Å, and found its force constants by perturbation theory, at 500 eV and Γ. They were interpolated to 4×4×4 wavevectors, with the long-ranged forces of the Born charges. A mode's diffusivity sums its couplings to the others by the heat flux, and we gave that sum's delta function a Gaussian's standard deviation of 0.99 meV, which is four spacings of the lower half of the modes. The modes have Bose–Einstein statistics, and the structure is frozen at every temperature. Anharmonicity, the long free paths of sound waves, any electrons' heat and a film's interfaces are left out.", "known_error": "It usually reads low, and it failed its check on films. For about 55 bulk oxide glasses at room temperature, it gave a median 0.8 of the measured value, and 0.65 to 1.1 for eight in ten. About a quarter of those were measured as diffusivities, which we multiplied by our own heat capacities. For 19 oxide and nitride films the median was 0.8 too, but that range was 0.5 to 1.6, and it predicted the changes between one laboratory's films no better than assuming none. In–Zn and In–Ga–Zn oxides read 0.45 to 0.75, and no oxide of Hf or Zr could be checked. Other temperatures are nearly unchecked, and the cold values can be much lower still, as Si₃N₄'s was at 100 K.", "at_300_k_w_per_m_k": 0.835, "along_x_y_and_z_at_300_k_w_per_m_k": [0.855, 0.753, 0.897], "by_temperature_w_per_m_k": {"100 K": 0.433, "150 K": 0.594, "200 K": 0.706, "250 K": 0.783, "300 K": 0.835, "400 K": 0.898, "500 K": 0.932, "600 K": 0.952}}, "dielectric_response": {"method": "Perturbation theory in r²SCAN+rVV10 by our DFT code, on a shifted 2×2×2 mesh, with the ions' part from the harmonic modes at Γ. One soft mode can dominate that part in a cell.", "known_error": "These weren't themselves checked against measurements. In 356 oxide cells both constants were a median 2% above those of a method in VASP, whose static constant erred by about 25% against measured oxides. That one was 1.6 to 1.8 times too high for five of nine films with much La or Zr, and only 0.4 to 0.6 of the four highest measured constants, those of Nb₂O₅, SrTa₂O₆, LaLuO₃ and a bismuth borate.", "electronic_dielectric_constant": 4.38, "static_dielectric_constant": 23.2, "mean_born_charges_e": {"La": 4.22, "O": -2.58, "Zr": 4.92}}, "notes_on_the_results": {"remarks": ["2 of the 6 melts showed Bragg peaks at first, and ended amorphous only when cooled again, faster."]}, "run_times": ["r²SCAN+rVV10 relaxation, perturbation theory with a field and Allen–Feldman sums in our DFT code (101 atoms): 650 s on 16 vCPUs (AMD EPYC)."]}